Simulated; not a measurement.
{"property": "XPS core-level shifts at a defect", "host": "rock-salt MgO", "formula": "MgO", "space_group": "Fm-3m", "defect": "Au on a site of Mg", "symbol": "Au_Mg(+3)", "charge": 3, "series": ["Core-level shifts of the host's atoms around a guest on a site of Mg in rock-salt MgO"], "method": "Every value is calculated by DFT, and not measured, in the plane-wave PAW program VASP 6.6.1. The cell has 160 sites, on a lattice from r²SCAN in our DFT code, with one mean-value k-point, a cutoff of 410 eV and the PAW files Au, Mg_GW and O. The start is the lowest state of this charge in an earlier search of many sites, shapes and spins, in r²SCAN and HSE06. Its relaxation is in the meta-GGA r²SCAN, as a closed shell. That state's bonds, charges and core levels are used to choose at most three atoms, within 5.5 Å of the defect. On that structure, r²SCAN, the screened hybrid HSE06 and the GGA PBEsol give each one's binding energy as the difference of two total energies (ΔSCF), without and with a whole core hole. Its electron leaves the cell, the valence electrons relax, and the atoms and the other core electrons are held. The hole has no spin, and there is no spin–orbit coupling. Such an energy holds a constant of the PAW file, so only its shift is given, from a reference in the same supercell. Our own code aligns each cell with the perfect one by its far atoms' core levels, and takes out the potential of a charged defect's images, as Kumagai and Oba's point charges (Phys. Rev. B 89, 195205) in the crystal's calculated static permittivity. Bader charges are from critic2, with the smooth valence density summed in the whole density's basins, so they can differ from all-electron ones. The warm-ups start from neutral atoms' density, which in a charged cell draws a harmless warning from VASP's mixer (BRMIX).", "definitions": "A positive shift is to a higher binding energy. It's that between two peaks of one sample, with one Fermi level, in the limit of few defects. A defect that moves the Fermi level also moves all the peaks together, which isn't counted. A charged defect's own potential is counted, with no screening by free carriers or by a nearby defect of the other sign. The initial-state part is from the Kohn–Sham core level in the ground state, and the screening part is the rest, which is negative where the electrons screen the hole better than at the reference. The final state is the one that an SCF with a closed shell reached, and there are no satellites, widths or intensities. Few atoms lie beside a dilute defect, so a shift doesn't show that its peak could be seen. A small v is a vacancy.", "lab_check": "This method missed its lab check, whose mark was a mean miss of 25%. On 36 shifts of a host's atom with one or two known bonds changed, r²SCAN's mean miss was 0.63 eV, or 56% of the measured shifts' mean size (59% in HSE06 and 52% in PBEsol). Of the 34 that were measured at 0.3 eV or more, it gave 33 the right sign and 1 almost no shift, but it gave the smaller shift of Si–H in silicon the wrong sign. All are lines of O, C, Si, Ge or As, so no metal's line was checked, and none was measured at a lone defect in a bulk crystal. They are of the same bond at a surface, at an interface or in a film, where its strain, screening and charge differ. Our shift was too large in 13 of the 14 where our defect was charged (mostly O–H), and too small in 15 of the 22 where it was neutral. On 6 shifts between two forms of a guest, mostly in heavily doped or implanted samples, r²SCAN's mean miss was 2.55 eV (89%), with every sign right. Most of that miss is from two shifts in SiO₂ between forms of opposite charge, which it made about 2.5 times too large.", "known_error": "In our tests in r²SCAN, a cell about twice as large moved 35 shifts at 16 charged defects by a mean 0.02 eV (1.5% of their mean size) and at most 0.08, and 12 shifts at 6 neutral ones by a mean 0.04 eV (6%) and at most 0.15, at a deep defect in silicon. A cutoff of 600 eV with harder PAW files for the light elements moved 20 shifts by a mean 0.01 eV (0.7%). Like atoms' core levels in the perfect cells differ by up to 0.04 eV, and mostly by under 0.01, so a shift of under 0.1 eV means little. Searching 47 defects again, with three times the random moves, found a state that was over 0.1 eV lower at 5 of their 154 stable charges (3%), all in oxides.", "notes": ["A list of an atom's neighbours stops at twelve or fourteen, and may skip mere contacts, so more atoms can lie within its range of lengths.", "Au's PAW file holds its 5s and 5p shells frozen. It wasn't tested, but in our tests on gas molecules such files made W's and Pt's 4f shifts 31 and 4% larger than all-electron ΔSCF's in PySCF.", "In our test on one pair of gas molecules, the frozen core of this PAW file for Mg made the Mg 2p shift 13% larger than all-electron ΔSCF's in PySCF."], "lines": [{"line": "Au 4f", "atom": "Au1", "which": "the defect's own Au", "neighbours_in_r²SCAN": "6 O at 2.02 Å", "Bader_charge_in_r²SCAN_e": 1.5, "against": "the line of Au_Mg(-1) in the same crystal", "no_value": {"r²SCAN": "With the core hole, the far atoms feel about half of the usual charge or less, by a rough test of ours. So unless a filled defect level is only polarised, the valence band may have given the defect much of an electron, leaving a hole spread over the cell, whose energy this cell can't give."}}, {"line": "O 1s", "atom": "O3", "which": "the O whose bonds the defect changes most, or one of several such, which is on or near a site of its own, 2.0 Å from the nearest part of the defect", "neighbours_in_r²SCAN": "1 Au at 2.02 Å and 5 Mg at 2.17 to 2.29 Å", "Bader_charge_in_r²SCAN_e": -1.28, "against": "the line of O in the perfect crystal", "no_value": {"r²SCAN": "With the core hole, the far atoms feel about half of the usual charge or less, by a rough test of ours. So unless a filled defect level is only polarised, the valence band may have given the defect much of an electron, leaving a hole spread over the cell, whose energy this cell can't give."}}, {"line": "Mg 2p", "atom": "Mg8", "which": "of the Mg at and around the defect, the one with the largest initial-state shift, which is on or near a site of its own, 3.1 Å from the nearest part of the defect", "neighbours_in_r²SCAN": "6 O at 2.03 to 2.17 Å", "Bader_charge_in_r²SCAN_e": 1.67, "against": "the line of Mg in the perfect crystal", "shift_eV": {"r²SCAN": 1.2, "HSE06": 1.24, "PBEsol": 1.15}, "agreement_between_methods": "The three methods agree on the sign. They span 0.09 eV, or 8% of their mean size.", "parts_in_r²SCAN_eV": {"initial_state": 1.24, "screening": -0.04}, "alignment_and_images_included_in_r²SCAN_eV": 1.12, "reference_sites_in_r²SCAN": [{"neighbours": "6 O at 2.10 Å", "Bader_charge_e": 1.67}]}], "structure_in_r²SCAN": {"shape": "One Au lies on a 6-fold site of Mg, with 6 O at 2.02 Å.", "largest_force_eV_per_Å": 0.01, "nearest_and_most_shifted_atoms": {"columns": "atom, x, y and z (Å from the defect's middle), Bader charge (e), and initial-state shift (eV; Au 4f, Mg 2p and O 1s) from its own site in the perfect crystal, or for one of the defect's own atoms from its reference", "rows": ["Au1 0.000 0.000 0.000 +1.50 +9.65", "O2 2.021 0.000 0.001 -1.28 +3.28", "O3 0.001 0.000 -2.021 -1.28 +3.28", "O4 -2.021 0.000 -0.001 -1.28 +3.28", "O5 -0.001 0.000 2.022 -1.28 +3.28", "O6 0.000 2.022 0.000 -1.28 +3.28", "O7 0.000 -2.022 0.000 -1.28 +3.28", "Mg8 2.163 0.000 -2.163 +1.67 +1.24", "Mg9 -2.163 0.000 -2.162 +1.67 +1.24", "Mg10 2.163 0.000 2.163 +1.67 +1.24", "Mg11 -2.162 0.000 2.163 +1.67 +1.24", "Mg12 0.001 -2.166 -2.164 +1.67 +1.24", "Mg13 -0.001 2.166 2.165 +1.67 +1.24", "Mg14 2.165 2.166 0.001 +1.67 +1.24", "Mg15 0.001 2.166 -2.164 +1.67 +1.24", "Mg16 2.165 -2.166 0.001 +1.67 +1.24"]}, "references": {"Au_Mg(-1)": "One Au lies on a 6-fold site of Mg, with 6 O at 2.34 to 2.35 Å and 6 Mg at 2.96 Å."}, "primitive_cell_Å": ["2.1019 -2.1019 0.0000", "-2.1019 0.0000 -2.1019", "2.1019 2.1019 0.0000"], "supercell_matrix": [[1, 4, 5], [-1, -2, 3], [3, -2, -1]], "nearest_image_Å": 12.6}, "run_times": ["r²SCAN relaxation in VASP, with core levels and a triplet's single point, 2 runs (160 atoms): 521 to 766 s each on 16 vCPUs (AMD EPYC).", "r²SCAN relaxation of the perfect cell in VASP, with core levels and Bader charges (160 atoms): 262 s on 16 vCPUs (AMD EPYC).", "r²SCAN single point in VASP, and its Bader charges in critic2, 3 runs (160 atoms): 191 to 300 s each on 16 vCPUs (AMD EPYC, Intel Xeon).", "r²SCAN single points without a core hole and with each, in VASP, from a semilocal warm-up, 4 runs (160 atoms): 244 to 1,913 s each on 16 vCPUs (AMD EPYC, Intel Xeon).", "HSE06 single point without a core hole, in VASP, from a semilocal warm-up, 2 runs (160 atoms): 462 to 736 s each on 16 vCPUs (AMD EPYC, Intel Xeon).", "HSE06 single point with a core hole, in VASP, from a semilocal warm-up, 2 runs (160 atoms): 546 to 801 s each on 16 vCPUs (AMD EPYC, Intel Xeon).", "PBEsol single points without a core hole and with each, in VASP, from a semilocal warm-up, 2 runs (160 atoms): 170 to 442 s each on 16 vCPUs (AMD EPYC, Intel Xeon).", "PBEsol single point without a core hole, in VASP, from a semilocal warm-up (160 atoms): 59 s on 16 vCPUs (AMD EPYC)."]}